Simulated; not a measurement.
{"formula": "SnGe3O8", "space_group": "Immm", "property": "vacancy", "of": {"defect": "O vacancy", "site": ["O", "8n", 0.2667, 0.1998, 0], "charge": 0}, "method": {"name": "r²SCAN supercell, relaxed in a fixed cell", "program": "dft", "known_error": "In 25 pure metals the vacancy's energy was 0.3 eV from the measured one on average and up to 1.1 eV off, and O's in twelve oxides 0.8 eV and up to 1.9; no alloy or metallic compound was checked, and of magnetic compounds only two oxides, whose O vacancies were 0.3 and 0.9 eV too high."}, "notes": ["It is in a supercell of 96 atoms that repeats every 10.8 Å.", "In the compound the chemical potential of O is at most its element's, and wherever it is lower, the vacancy costs less by as much.", "Only the neutral defect was calculated, though in a crystal with a gap a charged one may cost less.", "An element's sites are numbered in the order in which the structure lists them.", "The values leave out spin–orbit coupling.", "The remaining notes are on the crystal's structure and ground state.", "The gap of an oxide of Zn, Cd, In or tetravalent Sn in r²SCAN is often half the real one."], "structure": {"cell": {"a": 5.914, "b": 6.322, "c": 6.424}, "sites": [["Sn", "2a", 0, 0, 0], ["Ge", "2b", 0, 0.5, 0.5], ["Ge", "4f", 0.2527, 0.5, 0], ["O", "4i", 0, 0, 0.3144], ["O", "4j", 0.5, 0, 0.3107], ["O", "8n", 0.2667, 0.1998, 0]], "relaxed_in": "r²SCAN", "starting_structure": "an ordered model of a disordered alloy, made by putting other elements into a structure from the Materials Project or the Crystallography Open Database and relaxing it with the learned potential PET-OMat"}, "values": {"formation_energy_with_its_atom_put_in_its_element_eV": 4.43, "the_same_with_no_atom_moved_eV": 4.88, "element_as": "O₂ molecules", "change_of_net_moment_muB": 0.0}, "ground_state": {"method": "r²SCAN", "program": "dft", "energy_above_hull_meV_per_atom": 42, "magnetic_order": "none"}, "notes_on_the_results": {"notes": ["Of the sites that DFT relaxed, the cheapest is O3.", "Relaxing moves the nearest atoms: 2 Ge by between 0.03 Å inwards and 0.18 Å outwards; 1 Sn by 0.26 Å inwards.", "The crystal's gap in r²SCAN is 2.10 eV, and the vacancy leaves 2.0 electrons in it, about 0.8 eV above the valence band.", "A learned potential (PET-OMat) gave DFT its first guesses, and found no other low minimum by pushing the atoms around this vacancy. Also relaxed: O1, 0.08 eV higher (its largest move is Sn's 0.61 Å, its shortest new contact is Ge–Sn at 3.07 Å and its highest filled level lies about 0.6 eV above the valence band); O2, 0.43 eV higher (its largest move is Ge's 0.28 Å and its highest filled level lies about 1.2 eV above the valence band)."]}, "run_times": {"this_property": ["The learned potential PET-OMat, relaxations of a supercell with a vacancy (95 atoms, 3 defect positions): 83 s on 16 vCPUs (Intel Xeon).", "r²SCAN relaxation in a fixed cell, 6 runs (8 k-points): from 27 s (95 atoms, 6 steps) to 55 s (95 atoms, 9 steps) on 16 vCPUs (AMD EPYC), summing to 4.1 min.", "r²SCAN single point, 15 runs (95 atoms): from 16 s (8 k-points) to 74 s (3×3×3 k-mesh) on 16 vCPUs (AMD EPYC), summing to 10 min.", "r²SCAN single point, 2 runs (12 atoms): 7 s (64 k-points) and 10 s (6×6×6 k-mesh) on 4 vCPUs (AMD EPYC).", "Together these used 4.2 vCPU-hours.", "Its runs, timed or not, include those on the perfect crystal, but not any shared ones behind its element's energy."]}}